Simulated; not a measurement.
{"formula": "Rb2Tl2Se2S", "space_group": "C2/m", "property": "Bader charges", "method": {"name": "r²SCAN+rVV10, with Bader's analysis of the density", "program": "our DFT code", "known_error": "In our tests on over 100 crystals, our DFT code's and VASP's mean charges of an element differed by 0.01 e in the median, and by about 0.3 e at most, in perchlorates, where our DFT code's match a calculation with all the electrons."}, "notes": ["A Bader charge is not an oxidation state: in a salt it's usually smaller, and in an alloy it also counts how the atoms share the space.", "Our own script averages the atoms' charges, and gives any maximum of the density on a bond between two like atoms of a non-metal or metalloid to those atoms.", "The values leave out spin–orbit coupling."], "caution": "The crystal's structure or ground state is in some doubt; see the notes after the results.", "values": {"mean_charges_e": {"Rb": 0.81, "Tl": 0.56, "Se": -0.91, "S": -0.92}, "mean_basin_volumes_Å3": {"Rb": 29.2, "Tl": 30.9, "Se": 39.4, "S": 33.6}}, "structure": {"cell": {"a": 15.14, "b": 4.353, "c": 8.549, "beta": 121.61}, "sites": [["Rb", "4i", 0.4589, 0, 0.2421], ["Tl", "4i", 0.1936, 0, 0.2814], ["Se", "4i", 0.1613, 0, 0.5971], ["S", "2a", 0, 0, 0]], "relaxed_in": "r²SCAN+rVV10", "starting_structure": "a calculated one from the Alexandria database"}, "ground_state": {"method": "r²SCAN+rVV10", "program": "our DFT code", "energy_above_hull_meV_per_atom": 59, "magnetic_order": "none"}, "notes_on_the_results": {"notes": ["The basins leave out 3% of the cell, where the density is under 0.001 electrons per bohr³.", "The remaining notes are on the crystal's structure and ground state.", "In r²SCAN+rVV10, a gap as narrow as this crystal's is often half the real one, or less."]}, "run_times": {"this_property": ["Our DFT code, r²SCAN+rVV10 single point with Bader charges (7 atoms, 189 k-points): 16 s on 4 vCPUs (AMD EPYC)."]}}